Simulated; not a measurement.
{"formula": "La2Si3", "space_group": "Cmcm", "property": "orbital make-up of the electronic states", "method": {"name": "r²SCAN, with Löwdin's projections of the states", "program": "our DFT code", "known_error": "In our tests on 61 crystals, our DFT code and VASP agreed within 0.05 eV on a centre and 1 point on a share nine times in ten, but another choice of orbitals often changes a share by 10 to 60% of itself, and typically moves a centre by 0.1 eV, or by 0.3 for an early metal's d and 0.7 for a metal's p."}, "notes": ["Our DFT code projects the states on free atoms' orbitals, made orthogonal by Löwdin's method, and our own script averages over energy, so counts and shares are approximate.", "A shell's centre is the mean energy of the middle 80% of its filled states, over all its element's atoms, and its marks are the means around their 10% and 90% points. Its count includes its share of the bonds, so a formally empty shell has one too.", "Energies are from the Fermi level, and states are counted down to −12 eV, or −17 for La 5d and Si 3p. A shell may have gaps between its marks, so its centre is a mean and needn't be a level. Weight in a distant band can pull a mark far out, and the centre too.", "Densities of states are of both spins, and are converged to about 5%, except beside narrow peaks and in dips. Those at the Fermi level are averaged over about 0.1 eV, so beside a steep edge they take in its tail.", "The rest of the states lies in shells that aren't named, such as most elements' outer s, or in no orbital, as between the atoms. Most metals' empty p shells aren't projected on, so their neighbours' counts and shares take in part of that weight.", "The d shell of La is wide enough to take in part of the neighbours' states, so its weight in the filled states and at the Fermi level can be too high.", "The f shell of La is empty in the free atom, so its count is mixed in from other states, and its weight in the filled states and at the Fermi level depends much on the projection."], "caution": "The crystal's structure or ground state is in some doubt; see the notes after the results.", "values": {"filled_shells": {"La 5d": {"electrons_per_atom": 2.3, "centre_eV": -2.2, "lower_mark_eV": -7.4, "upper_mark_eV": -0.3}, "La 4f": {"electrons_per_atom": 0.2, "centre_eV": -1.54, "lower_mark_eV": -5.4, "upper_mark_eV": -0.1}, "Si 3p": {"electrons_per_atom": 2.8, "centre_eV": -3.53, "lower_mark_eV": -7.9, "upper_mark_eV": -1.2}}, "states_at_the_fermi_level_per_eV_per_atom": 0.56, "mean_states_per_eV_per_atom_in_ranges_from_the_fermi_level": {"−1.5 to 0 eV": 0.46, "−0.3 to 0 eV": 0.63, "0 to 0.3 eV": 0.5, "0 to 1.5 eV": 0.62}, "shares_at_the_fermi_level_percent": {"La 5d": 49, "Si 3p": 30, "La 4f": 9, "the rest": 13}, "states_at_the_fermi_level_per_eV_per_atom_of_its_element": {"La 5d": 0.68, "La 4f": 0.12, "Si 3p": 0.28}}, "structure": {"cell": {"a": 4.542, "b": 25.269, "c": 4.053}, "sites": [["La", "4c", 0, 0.0682, 0.25], ["La", "4c", 0, 0.7985, 0.25], ["Si", "4c", 0, 0.3829, 0.25], ["Si", "4c", 0, 0.4764, 0.25], ["Si", "4c", 0, 0.6709, 0.25]], "relaxed_in": "r²SCAN", "starting_structure": "a calculated one from the Alexandria database"}, "ground_state": {"method": "r²SCAN", "program": "our DFT code", "energy_above_hull_meV_per_atom": 20, "magnetic_order": "ferromagnetic", "kind_of_order_is_decided_in_this_method": false}, "notes_on_the_results": {"notes": ["Within 1.5 eV of the Fermi level the density of states, per eV and atom and averaged over about 0.1 eV, is highest (0.91) at the upper end of that range. Within 1.5 eV of the Fermi level it is lowest (0.31) at −1.15 eV.", "The remaining notes are on the crystal's structure and ground state.", "Learned potentials relaxed some other structures of this formula and put them higher, and DFT didn't calculate them, so one may still be lower.", "The magnetic order is undecided, since the lowest states are too close to rank with confidence. DFT often gives a metal weak moments that the real one lacks, so this one's may not be real."]}, "run_times": {"this_property": ["Our DFT code, r²SCAN single point with density of states (10 atoms, 576 k-points, 3,600-point k-mesh for the density of states, spin-polarised): 2.4 min on 16 vCPUs (AMD EPYC)."]}}